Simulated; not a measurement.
{"formula": "Ba2MgMoO6", "space_group": "Fm-3m", "property": "Seebeck coefficient against doping and temperature", "of": {"carriers": "holes"}, "method": {"name": "Boltzmann equation at a constant relaxation time, on r²SCAN's bands with spin–orbit coupling", "program": "The DFT code and BoltzTraP2 26.3.1"}, "notes": ["BoltzTraP2 interpolated the bands from 59 k-points that symmetry leaves distinct, and misses further points near the edges by about 1 meV.", "Each mass is that of one parabolic band with as many holes and the same conductivity or Seebeck coefficient.", "While one sign of carrier conducts, the coefficient depends on how the relaxation time changes with energy, and not on its length. The second set of values has scattering in proportion to the density of states, which in doped crystals missed measurements by more, nearly always falling short, and sometimes had the wrong sign.", "Doping only moves the Fermi level in the static crystal's bands, which is crude at 10²¹ per cm³. Phonon drag and polarons are left out, and whether the crystal can be so doped or so heated isn't calculated.", "The remaining notes are on the crystal's structure and ground state.", "The gap in r²SCAN is typically 20 to 30% too narrow, by our tests."], "caution": "Some of these results are doubtful; see the notes after them.", "structure": {"cell": {"a": 8.098}, "sites": [["Ba", "8c", 0.25, 0.25, 0.25], ["Mg", "4a", 0, 0, 0], ["Mo", "4b", 0.5, 0.5, 0.5], ["O", "24e", 0.2618, 0, 0]], "relaxed_in": "r²SCAN", "starting_structure": "a calculated one from the Materials Cloud three-dimensional crystals database, as copied in the data set Massive Atomic Diversity"}, "values": {"net_doping_per_cm3": [1e+18, 1e+19, 1e+20, 1e+21], "seebeck_coefficient_microvolt_per_K": {"300 K": [755, 557, 360, 173], "600 K": [827, 629, 430, 234], "900 K": [860, 662, 464, 266]}, "seebeck_coefficient_with_scattering_by_density_of_states_microvolt_per_K": {"300 K": [693, 496, 303, 143], "600 K": [797, 598, 401, 211], "900 K": [835, 637, 439, 242]}, "conductivity_over_relaxation_time_1e18_per_ohm_m_s": {"300 K": [0.012, 0.12, 1.2, 12], "600 K": [0.012, 0.12, 1.2, 11], "900 K": [0.011, 0.11, 1.1, 10]}, "fermi_level_below_the_valence_band_top_eV": {"300 K": [-0.16, -0.1, -0.04, 0.04], "600 K": [-0.37, -0.25, -0.13, 0.0], "900 K": [-0.61, -0.43, -0.25, -0.06]}, "conductivity_mass_in_electron_masses": {"300 K": [2.3, 2.3, 2.3, 2.3], "600 K": [2.4, 2.4, 2.4, 2.5], "900 K": [2.7, 2.7, 2.7, 2.7]}, "seebeck_mass_in_electron_masses": {"300 K": [7.6, 7.6, 7.6, 7.6], "600 K": [6.6, 6.6, 6.6, 6.4], "900 K": [5.7, 5.7, 5.7, 5.5]}, "highest_power_factor_over_relaxation_time_1e10_W_per_m_K2_s": {"300 K": 36, "600 K": 62, "900 K": 73}, "doping_at_that_power_factor_per_cm3": {"300 K": 1e+21, "600 K": 1e+21, "900 K": 1e+21}, "seebeck_coefficient_at_that_power_factor_microvolt_per_K": {"300 K": 173, "600 K": 234, "900 K": 266}, "gap_of_these_bands_eV": 2.49}, "ground_state": {"method": "r²SCAN", "program": "dft", "energy_above_hull_meV_per_atom": 0, "magnetic_order": "none"}, "notes_on_the_results": {"notes": ["The bands have a gap of 2.49 eV, against a gap of 2.50 eV without spin–orbit coupling.", "Within 0.3 eV of their top, the valence bands have maxima at Γ (one valley, shared by 2 bands), at Γ (one valley, 0.02 eV lower) and at Γ (one valley, shared by 2 bands, 0.26 eV lower).", "The highest power factor is sought among the dopings of 10¹⁷ to 10²¹ per cm³ that give the coefficient the carriers' own sign, and leave the Fermi level within 0.5 eV of the gap. At 300, 600 and 900 K it is still rising at one of those limits."], "on_the_method": {"known_error": "In our only tests with gaps over 1 eV in r²SCAN, on three oxides and TiCoSb, whose gaps reach 2.2 eV, it fell short of all 14 measured coefficients, typically by a third."}}, "run_times": {"this_property": ["r²SCAN+SOC single point with band energies (10 atoms, 4×4×4 k-mesh, bands at 20 k-points): 14 s on 4 vCPUs (AMD EPYC).", "r²SCAN+SOC single point with band energies (10 atoms, 4×4×4 k-mesh, bands at 71 k-points): 10 s on 16 vCPUs (AMD EPYC).", "BoltzTraP2, band interpolation and Boltzmann transport (10 atoms, 12 bands, 59 irreducible k-points): 7 s on 4 vCPUs (Intel Xeon).", "BoltzTraP2, band interpolation and search for valleys (10 atoms, 12 bands, 59 irreducible k-points): 3 s on 4 vCPUs (Intel Xeon).", "Together these used 4.3 vCPU-minutes."]}}